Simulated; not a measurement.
{"formula": "Zn2(PO4)F", "space_group": "C2/c", "property": "relaxed structure and formation energy", "method": {"name": "r²SCAN", "program": "dft", "known_error": "On oxides and halides in our tests, it missed measured formation enthalpies by 0.07 eV per atom and volumes by 1% on average. Its competing phases and elements may have used any of our builds. Put on one zero, their energies agreed within 0.13 meV per atom in nine of ten, but about one magnetic run in fifty ended in another state."}, "notes": ["A learned potential took the relaxation's first steps, and DFT finished it. No distortion of lower symmetry was looked for, except any that an order of spins or orbitals brings, so the crystal may be unstable against one.", "The hull is built from a list of measured and predicted phases of these elements, in the same method. Most of those were relaxed by a learned potential and then loosely by DFT, which in a few left the potential's cell as it was.", "A label such as Zn1 counts that element's sites, in the structure's order.", "The formation energy is relative to hcp Zn, black P (measured enthalpies usually start from red P or else from white P, which lies higher), O₂ molecules and F₂ molecules.", "Our list of phases has no other structure of this formula, so none was compared.", "The gap in r²SCAN is typically 20 to 30% too narrow, by our tests."], "structure": {"cell": {"a": 12.875, "b": 6.373, "c": 9.709, "beta": 118.26}, "sites": [["Zn", "8f", 0.0594, 0.2244, 0.0056], ["Zn", "8f", 0.1579, 0.394, 0.3592], ["P", "8f", 0.1742, 0.0986, 0.8066], ["O", "8f", 0.0792, 0.0437, 0.6401], ["O", "8f", 0.1321, 0.2898, 0.8649], ["O", "8f", 0.1925, 0.0834, 0.4201], ["O", "8f", 0.2094, 0.3489, 0.1946], ["F", "8f", 0.0174, 0.3892, 0.3956]], "relaxed_in": "r²SCAN", "before_relaxation": {"source": "a guess, made by putting other elements into another crystal's structure, and relaxing or resizing it with learned potentials", "space_group": "C2/c", "cell": {"a": 12.883, "b": 6.368, "c": 9.711, "beta": 118.3}, "sites": [["Zn", "8f", 0.0601, 0.2229, 0.0058], ["Zn", "8f", 0.1569, 0.3917, 0.3585], ["P", "8f", 0.1743, 0.0999, 0.807], ["O", "8f", 0.079, 0.0444, 0.6405], ["O", "8f", 0.1319, 0.2915, 0.8649], ["O", "8f", 0.1928, 0.0821, 0.4209], ["O", "8f", 0.2093, 0.3477, 0.1944], ["F", "8f", 0.0154, 0.3876, 0.3932]]}}, "values": {"formation_energy_eV_per_atom": -2.246, "energy_above_hull_meV_per_atom": 0, "cohesive_energy_eV_per_atom": 4.57, "band_gap_eV": 4.09, "gap_is_direct": false, "least_direct_gap_eV": 4.36, "density_g_per_cm3": 4.63, "volume_Å3_per_atom": 10.96, "magnetic_order": "none", "dimensions_of_bonding": 3, "is_polar": false, "nearest_neighbours_Å": {"P–O": 1.54, "Zn–F": 1.98}, "neighbours": {"Zn1 and Zn2": "2 F (1 at 1.98 to 2.00 and 1 at 2.43 to 2.64 Å) and 4 O at 2.02 to 2.10 Å", "P": "4 O (3 at 1.54 and 1 at 1.55 Å)", "O1, O2, O3 and O4": "1 P at 1.54 to 1.55 Å and 2 Zn at 2.02 to 2.10 Å", "F": "4 Zn (2 at 1.98 to 2.00 and 2 at 2.43 to 2.64 Å, the nearest two 143° apart)"}, "shortest_distances_of_other_pairs_Å": {"Zn–Zn": 3.21}, "lowest_mixture_of_other_formulas": [{"formula": "Zn3(PO4)2", "space_group": "C2/c", "share_of_atoms": 0.812, "formation_energy_eV_per_atom": -2.133, "structure_is_from": "the Materials Project"}, {"formula": "ZnF2", "space_group": "P4_2/mnm", "share_of_atoms": 0.188, "formation_energy_eV_per_atom": -2.591, "structure_is_from": "the Materials Project"}], "energy_above_that_mixture_meV_per_atom": -27}, "notes_on_the_results": {"notes": ["Through its 4 O and 2 F, each Zn shares edges with 4 Zn, and corners with 2 Zn (Zn–F–Zn 108 to 143°) and 4 P. Through its 4 O, P shares corners with 8 Zn.", "The relaxed crystal is itself among the listed phases, one built by analogy with a form of Cd₂PO₄F.", "No moments survive from a start with parallel spins.", "The band gap is indirect, from the zone-boundary point k = (0.5, 0.5, 0) to Γ. The least direct gap lies at Γ. Here k is in the reciprocal axes of the conventional cell."]}, "run_times": {"relaxation_and_ground_state": ["The learned potential PET-MAD, first guess at the structure, which DFT may not use (32 atoms): 20 s on 4 vCPUs (AMD EPYC).", "r²SCAN single point, 2 runs (32 atoms): 12 s (30 k-points, spin-polarised) and 14 s (120 k-points) on 16 vCPUs (AMD EPYC).", "r²SCAN relaxation (32 atoms, 30 k-points, 5 steps): 13 s on 16 vCPUs (AMD EPYC).", "r²SCAN single point with band energies, 2 runs (32 atoms, 30 k-points): 15 s (bands at 27 k-points) and 17 s (bands at 78 k-points) on 16 vCPUs (AMD EPYC).", "Together these used 20 vCPU-minutes."]}}